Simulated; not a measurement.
{"formula": "K3Fe2Se4", "space_group": "Pnma", "property": "effective masses", "method": {"name": "r²SCAN+rVV10 without spin–orbit coupling or phonons, as the bare bands' conductivity masses, averaged over each edge's carriers at 300 K", "program": "The DFT code and BoltzTraP2 26.3.1"}, "notes": ["A carrier's mass is the harmonic mean over directions.", "The distance to the next band is the least at one k-point, among the states within 0.1 eV of the edge.", "The moments are held in their order, which a real crystal may have lost at 300 K. Another order, even of nearly the same energy, can halve or double a heavy mass.", "Coordinates of k are in the reciprocal axes of the conventional cell.", "The remaining notes are on the crystal's structure and ground state.", "Without a U, the gap in r²SCAN+rVV10 of a compound with moments on an open d shell can be several times too narrow.", "r²SCAN+rVV10 can choose the wrong magnetic order, or give one to a crystal that really has none."], "caution": "Some of these results are doubtful; see the notes after them.", "structure": {"cell": {"a": 7.434, "b": 11.078, "c": 11.983}, "sites": [["K", "4c", 0.0848, 0.25, 0.2359], ["K", "8d", 0.0703, 0.0703, 0.8654], ["Fe", "8d", 0.0468, 0.1296, 0.5295], ["Se", "4c", 0.3037, 0.25, 0.4654], ["Se", "4c", 0.4025, 0.25, 0.8291], ["Se", "8d", 0.1573, 0.557, 0.6121]], "relaxed_in": "r²SCAN+rVV10", "starting_structure": "a measured one from the Crystallography Open Database"}, "values": {"electron_mass_mₑ": 7.7, "electron_masses_by_direction_mₑ": {"along b": 4.7, "along a": 10, "along c": 13}, "electron_density_of_states_mass_mₑ": 6.1, "effective_density_of_conduction_states_at_300_K_per_cm3": 3.7e+20, "conduction_bottom_at": "Γ", "distance_to_the_next_conduction_band_of_its_spin_eV": 0.0, "hole_mass_mₑ": 17, "hole_masses_by_direction_mₑ": {"along b": 15, "along c": 17, "along a": 19}, "hole_density_of_states_mass_mₑ": 10, "effective_density_of_valence_states_at_300_K_per_cm3": 8e+20, "valence_top_at": "Γ", "distance_to_the_next_valence_band_of_its_spin_eV": 0.0}, "ground_state": {"method": "r²SCAN+rVV10", "program": "dft", "energy_above_hull_meV_per_atom": 0, "magnetic_order": "antiferromagnetic"}, "notes_on_the_results": {"notes": ["HSE06 puts the conduction bottom at zone-boundary point k = (0, 0.5, 0.5), so the electrons' masses may differ from these.", "The gap of these bands, 1.31 eV, is well under HSE06's, 2.42, but HSE06 can overstate the gaps of such compounds, so either may be the nearer."], "on_the_method": {"known_error": "We have no test on magnets or on bands as narrow as its electrons' and holes', whose masses depend strongly on the functional, and whose real carriers often hop as small polarons."}}, "run_times": {"this_property": ["r²SCAN+rVV10 single point with band energies, 8 runs (36 atoms, 54 k-points, spin-polarised): from 55 s (bands at 1 k-point) to 7.6 min (bands at 160 k-points) on 16 vCPUs (AMD EPYC), summing to 40 min.", "BoltzTraP2, band interpolation and Boltzmann transport (36 atoms, 40 bands, 266 irreducible k-points): 7 s on 4 vCPUs (Intel Xeon).", "Together these used 11 vCPU-hours."]}}